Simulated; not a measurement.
{"formula": "Ca4GeS5", "space_group": "I4", "property": "elastic stiffness", "method": {"name": "r²SCAN, from the stresses under strains of about 1% with the atoms relaxed, at 0 K", "program": "dft", "known_error": "In our tests of r²SCAN on semiconductors and insulators without moments, the bulk modulus was typically 6% from the measured one (167 crystals), and the shear modulus 4%, mostly too high (57)."}, "notes": ["The constants are the independent ones, in Voigt's notation, with x along a and y in the plane of a and b.", "The first three moduli are a polycrystal's, as Hill's means of Reuss's and Voigt's bounds, and they give the sound speeds and the Debye temperature. The hydrostatic bulk modulus is a single crystal's, in the limit of zero pressure. The minimum conductivity is Cahill's estimate of what vibrations alone would carry in the same solid fully disordered, at high temperature, and isn't the crystal's.", "An elastically stable crystal can still have unstable vibrations.", "The remaining notes are on the crystal's structure and ground state.", "The gap in r²SCAN is typically 20 to 30% too narrow, by our tests."], "values": {"bulk_modulus_GPa": 57.4, "shear_modulus_GPa": 36.9, "young_modulus_GPa": 91.1, "poisson_ratio": 0.24, "elastically_stable": true, "elastic_constants_GPa": {"C11": 124, "C12": 29.5, "C13": 20.1, "C33": 129, "C44": 26.4, "C66": 39.8, "C16": -12.0}, "density_g_per_cm3": 2.86, "hydrostatic_bulk_modulus_GPa": 57.4, "bulk_modulus_bounds_GPa": [57.4, 57.4], "shear_modulus_bounds_GPa": [34.7, 39.0], "universal_anisotropy_index": 0.62, "bulk_over_shear_modulus": 1.56, "young_moduli_along_x_y_z_GPa": [110, 110, 124], "linear_compressibilities_along_x_y_z_per_TPa": [5.73, 5.73, 5.96], "longitudinal_sound_speed_km_per_s": 6.1, "transverse_sound_speed_km_per_s": 3.59, "mean_sound_speed_km_per_s": 3.98, "debye_temperature_K": 418, "minimum_lattice_thermal_conductivity_W_per_m_K": 0.92}, "structure": {"cell": {"a": 8.962, "c": 5.683}, "sites": [["Ca", "8c", 0.1016, 0.3004, 0], ["Ge", "2a", 0, 0, 0.4717], ["S", "2a", 0, 0, 0.0505], ["S", "8c", 0.0996, 0.2984, 0.4984]], "relaxed_in": "r²SCAN", "starting_structure": "a calculated one from the Alexandria database"}, "ground_state": {"method": "r²SCAN", "program": "dft", "energy_above_hull_meV_per_atom": 54, "magnetic_order": "none"}, "run_times": {"this_property": ["r²SCAN relaxation in a fixed cell for the elastic constants, 4 runs (10 atoms, 96 k-points): from 12 s (4 steps) to 19 s (5 steps) on 16 vCPUs (AMD EPYC), summing to 62 s.", "r²SCAN relaxation in a fixed cell for the elastic constants (10 atoms, 96 k-points, 3 steps): 18 s on 4 vCPUs (AMD EPYC).", "Together these used 18 vCPU-minutes."]}}